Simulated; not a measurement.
{"formula": "Ta2NiSe5", "space_group": "Cmcm", "property": "Seebeck coefficient against doping and temperature", "of": {"carriers": "electrons"}, "method": {"name": "Boltzmann equation at a constant relaxation time, on HSE06's bands with spin–orbit coupling, as our own script fitted them to its levels and r²SCAN's", "program": "The DFT code and BoltzTraP2 26.3.1", "known_error": "In our tests on five undoped semimetals at 300 K, it had the wrong sign in two, and missed the measured coefficients by 8 to 79 μV/K, while it gave another, Fe₂VAl, a false gap of about 1 eV. In later tests with the DFT code on ScAs and WSi₂, whose bands overlap by over 1 eV, it had the right signs, and missed their small coefficients by up to 7 μV/K. In our tests on 16 doped crystals with gaps under 1 eV in r²SCAN, it missed 66 measured coefficients by 20 μV/K in the median, and nine in ten by under 70."}, "notes": ["BoltzTraP2 interpolated the bands from 630 k-points that symmetry leaves distinct, and misses further points near the edges by about 10 meV.", "Each mass is that of one parabolic band with as many electrons and the same conductivity or Seebeck coefficient. Those are of the electrons alone, and count the undoped crystal's own among them.", "While one sign of carrier conducts, the coefficient depends on how the relaxation time changes with energy, and not on its length. The second set of values has scattering in proportion to the density of states, which in doped crystals missed measurements by more, nearly always falling short, and sometimes had the wrong sign. Among undoped semimetals it had the measured sign in CoSi, NbP, NbAs, TaAs and ScAs, but on r²SCAN's bands not in Fe₂VAl.", "Doping only moves the Fermi level in the static crystal's bands, which is crude at 10²¹ per cm³. Phonon drag and polarons are left out, and whether the crystal can be so doped or so heated isn't calculated."], "caution": "Some of these results are doubtful; see the notes after them.", "values": {"net_doping_per_cm3": [1e+18, 1e+19, 1e+20, 1e+21], "seebeck_coefficient_microvolt_per_K": {"300 K": [4, 1, -23, -32], "600 K": [4, 3, -14, -57], "900 K": [-4, -5, -16, -64]}, "seebeck_coefficient_with_scattering_by_density_of_states_microvolt_per_K": {"300 K": [29, 26, -1, -44], "600 K": [57, 55, 36, -60], "900 K": [47, 46, 36, -51]}, "seebeck_coefficient_by_axis_microvolt_per_K": {"a": {"300 K": [2, -1, -27, -35], "600 K": [1, -1, -19, -60], "900 K": [-9, -10, -22, -68]}, "b": {"300 K": [-20, -20, -25, -2], "600 K": [-28, -28, -29, -12], "900 K": [-29, -29, -30, -21]}, "c": {"300 K": [37, 35, 21, 23], "600 K": [59, 58, 51, 29], "900 K": [73, 73, 71, 51]}}, "conductivity_over_relaxation_time_1e18_per_ohm_m_s": {"300 K": [21, 21, 22, 60], "600 K": [32, 32, 32, 59], "900 K": [41, 41, 41, 61]}, "conductivity_over_relaxation_time_by_axis_1e18_per_ohm_m_s": {"a": {"300 K": [57, 57, 59, 170], "600 K": [86, 86, 87, 170], "900 K": [110, 110, 110, 180]}, "b": {"300 K": [2.4, 2.4, 2.5, 3.5], "600 K": [2.5, 2.5, 2.6, 3.4], "900 K": [2.6, 2.6, 2.7, 3.3]}, "c": {"300 K": [5.4, 5.4, 5.0, 6.5], "600 K": [7.2, 7.1, 6.7, 5.6], "900 K": [8.5, 8.5, 8.0, 5.5]}}, "undoped_seebeck_coefficient_microvolt_per_K": {"300 K": 4, "600 K": 5, "900 K": -4}, "undoped_seebeck_coefficient_with_scattering_by_density_of_states_microvolt_per_K": {"300 K": 29, "600 K": 57, "900 K": 47}, "undoped_seebeck_coefficient_by_axis_microvolt_per_K": {"a": {"300 K": 2, "600 K": 1, "900 K": -9}, "b": {"300 K": -19, "600 K": -28, "900 K": -29}, "c": {"300 K": 37, "600 K": 59, "900 K": 73}}, "undoped_conductivity_over_relaxation_time_1e18_per_ohm_m_s": {"300 K": 21, "600 K": 32, "900 K": 41}, "undoped_conductivity_over_relaxation_time_by_axis_1e18_per_ohm_m_s": {"a": {"300 K": 57, "600 K": 86, "900 K": 110}, "b": {"300 K": 2.4, "600 K": 2.5, "900 K": 2.6}, "c": {"300 K": 5.4, "600 K": 7.2, "900 K": 8.5}}, "undoped_carriers_of_each_sign_per_cm3": {"300 K": 1.2e+20, "600 K": 2.1e+20, "900 K": 2.9e+20}, "fermi_level_above_the_conduction_band_bottom_eV": {"300 K": [0.03, 0.03, 0.04, 0.19], "600 K": [0.02, 0.02, 0.04, 0.19], "900 K": [0.01, 0.01, 0.03, 0.19]}, "conductivity_mass_in_electron_masses": {"300 K": [0.36, 0.36, 0.37, 0.47], "600 K": [0.41, 0.41, 0.42, 0.49], "900 K": [0.45, 0.45, 0.46, 0.51]}, "seebeck_mass_in_electron_masses": {"300 K": [1.7, 1.7, 1.7, 1.1], "600 K": [1.5, 1.5, 1.5, 1.1], "900 K": [1.3, 1.3, 1.3, 1.1]}, "highest_power_factor_over_relaxation_time_1e10_W_per_m_K2_s": {"300 K": 12, "600 K": 20, "900 K": 25}, "doping_at_that_power_factor_per_cm3": {"300 K": 6e+20, "600 K": 8e+20, "900 K": 1e+21}, "seebeck_coefficient_at_that_power_factor_microvolt_per_K": {"300 K": -54, "600 K": -61, "900 K": -64}, "overlap_of_these_bands_eV": 0.09}, "structure": {"cell": {"a": 3.497, "b": 12.941, "c": 15.649}, "sites": [["Ni", "4c", 0, 0.2035, 0.25], ["Ta", "8f", 0, 0.2777, 0.611], ["Se", "4c", 0, 0.8265, 0.25], ["Se", "8f", 0, 0.0834, 0.1393], ["Se", "8f", 0, 0.3532, 0.0487]], "relaxed_in": "r²SCAN+rVV10", "starting_structure": "a calculated one from the Materials Project"}, "ground_state": {"method": "r²SCAN+rVV10", "program": "dft", "energy_above_hull_meV_per_atom": 0, "magnetic_order": "none"}, "notes_on_the_results": {"notes": ["The bands are r²SCAN's, corrected by a fit to HSE06's own levels at 60 k-points. Near the edges the fit misses a point that is left out of it by about 25 meV, on average.", "The bands have an overlap of 0.09 eV, against an overlap of 0.08 eV in r²SCAN with spin–orbit coupling. A narrow gap or an overlap can change much with the method, and these results with it. HSE06 was made self-consistent on a thin k-mesh, which can widen a narrow gap by about 0.05 eV.", "Within 0.3 eV of their bottom, the conduction bands have minima at a point near k = (0.03, 0.01, 0.42) (2 valleys), at a point near k = (0.04, 0, 0.5) (2 valleys, 0.03 eV higher) and at the zone-boundary point k = (0, 1, 0) (one valley, 0.21 eV higher). Here k is in the reciprocal axes of the conventional cell. Near the valence band's top the fit misses one of HSE06's own levels by 58 meV. Near the conduction band's bottom the fit misses one of HSE06's own levels by 98 meV, so a valley there may be only the fit's, and the electrons' masses and coefficients may be well off. Valleys with a barrier of under 15 meV between them count as one.", "If the real crystal has a gap, even HSE06 may leave it too narrow or closed, since the structure was relaxed without one, which can move the bonds that set it.", "The undoped crystal's own electrons and holes change the coefficient by 10 μV/K or more up to 10²⁰ per cm³ at 300 K, up to 10²¹ at 600 K and up to 10²¹ at 900 K, and the second set's often at heavier doping and lower temperature too. Those values, of which some even have their sign reversed, hang on the overlap, and on giving electrons and holes the same relaxation time.", "The undoped values hang on the overlap, and the coefficient above all on the assumption that electrons and holes have the same relaxation time. At 900 K the two sets disagree even in its sign, so the bands alone don't settle it.", "The values without an axis are for grains of all orientations side by side. It can conduct under 5% as well along b and along c as it does at best, so the coefficient there is of little use, and a few carriers of the other sign can set it.", "The highest power factor is sought among the dopings of 10¹⁷ to 10²¹ per cm³ that give the coefficient the carriers' own sign, and leave the Fermi level within 0.5 eV of the overlap. At 900 K it is still rising at one of those limits. At 300, 600 and 900 K its coefficient is under 100 μV/K in size, so the carriers' own conduction of heat would leave a poor thermoelectric.", "The remaining notes are on the crystal's structure and ground state.", "The ground state's bands, in r²SCAN+rVV10, touch or overlap only slightly, and that functional can close a real gap."]}, "run_times": {"this_property": ["r²SCAN single point (16 atoms, 40 k-points): 13 s on 4 vCPUs (AMD EPYC).", "r²SCAN single point (16 atoms, 324 k-points): 18 s on 16 vCPUs (AMD EPYC).", "r²SCAN single point with band energies, 4 runs (16 atoms, 160 k-points): from 12 s (bands at 42 k-points) to 46 s (bands at 430 k-points) on 16 vCPUs (AMD EPYC), summing to 1.7 min.", "r²SCAN+SOC single point with band energies, 15 runs (16 atoms, 160 k-points): from 63 s (bands at 6 k-points) to 2.1 min (bands at 53 k-points) on 16 vCPUs (AMD EPYC), summing to 24 min.", "Gaussian-process model of a hybrid's correction to the bands, 5 runs: 3 to 5 s each on 4 vCPUs (Intel Xeon), summing to 22 s.", "HSE06+SOC single point with band energies, 9 runs (16 atoms, 12 k-points, bands at 6 k-points, light settings): 97 s to 2.9 min each on 32 vCPUs, summing to 18 min.", "BoltzTraP2, band interpolation and Boltzmann transport (16 atoms, 12 bands, 630 irreducible k-points): 32 s on 4 vCPUs (Intel Xeon).", "BoltzTraP2, band interpolation and search for valleys (16 atoms, 12 bands, 630 irreducible k-points): 25 s on 4 vCPUs (Intel Xeon).", "Together these used 17 vCPU-hours."]}}